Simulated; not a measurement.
{"formula": "Sr5Ca3CoFe7O24", "space_group": "Cm", "property": "electric field gradients and quadrupole couplings", "method": {"name": "r²SCAN+U (U = 2.3 eV on Co and 2.5 eV on Fe)", "program": "dft", "known_error": "In our tests on 74 crystals, none a known magnet or with a U, 83 quadrupole couplings lay typically 10% from the measured ones, but small ones can be far off, and in four salts with nearly degenerate d orbitals Fe's Mössbauer splittings were mostly 1.6 to 3 times too large."}, "notes": ["The gradients are for atoms at rest. Vzz is the tensor's principal value of largest size. A coupling is the size of eQVzz/h, for the isotope's tabulated quadrupole moment Q (Stone, IAEA, INDC(NDS)-0833, 2021). A site's number counts its element's sites in the structure's order.", "The gradients are those of the magnetic state, whose order, uneven filling of the orbitals or slight distortion can give a site a gradient or an asymmetry that the structure's symmetry forbids. Where it makes a site's atoms differ, the largest is given. An NQR line leaves out the hyperfine field of that order, which would split it.", "The remaining notes are on the crystal's structure and ground state.", "r²SCAN+U can choose the wrong magnetic order, or give one to a crystal that really has none."], "caution": "Some of these results are doubtful; see the notes after them.", "values": {"sites": {"Sr1": {"Vzz_1e21_V_per_m2": 2.15, "asymmetry": 0.8, "isotope": "87Sr", "quadrupole_coupling_size_MHz": 15.8, "highest_NQR_line_MHz": 2.5}, "Sr2": {"Vzz_1e21_V_per_m2": -1.72, "asymmetry": 0.32, "isotope": "87Sr", "quadrupole_coupling_size_MHz": 12.7, "highest_NQR_line_MHz": 2.09}, "Sr3": {"Vzz_1e21_V_per_m2": -1.31, "asymmetry": 0.89, "isotope": "87Sr", "quadrupole_coupling_size_MHz": 9.66, "highest_NQR_line_MHz": 1.5}, "Sr4": {"Vzz_1e21_V_per_m2": -1.33, "asymmetry": 0.68, "isotope": "87Sr", "quadrupole_coupling_size_MHz": 9.83, "highest_NQR_line_MHz": 1.58}, "Ca1": {"Vzz_1e21_V_per_m2": -1.16, "asymmetry": 0.4, "isotope": "43Ca", "quadrupole_coupling_size_MHz": 1.15, "highest_NQR_line_MHz": 0.242}, "Ca2": {"Vzz_1e21_V_per_m2": -1.03, "asymmetry": 0.04, "isotope": "43Ca", "quadrupole_coupling_size_MHz": 1.01, "highest_NQR_line_MHz": 0.217}, "Co": {"Vzz_1e21_V_per_m2": 19.4, "asymmetry": 0.11, "Vzz_axis": "along b", "isotope": "59Co", "quadrupole_coupling_size_MHz": 197, "highest_NQR_line_MHz": 42.1}, "Fe1": {"Vzz_1e21_V_per_m2": -1.96, "asymmetry": 0.05}, "Fe2": {"Vzz_1e21_V_per_m2": -0.66, "asymmetry": 0.49}, "Fe3": {"Vzz_1e21_V_per_m2": -0.28, "asymmetry": 0.02}, "Fe4": {"Vzz_1e21_V_per_m2": null}, "Fe5": {"Vzz_1e21_V_per_m2": -0.3, "asymmetry": 0.57}, "O1": {"Vzz_1e21_V_per_m2": 12.1, "asymmetry": 0.13, "isotope": "17O", "quadrupole_coupling_size_MHz": 7.46, "highest_NQR_line_MHz": 2.23}, "O2": {"Vzz_1e21_V_per_m2": 12.2, "asymmetry": 0.14, "isotope": "17O", "quadrupole_coupling_size_MHz": 7.53, "highest_NQR_line_MHz": 2.25}, "O3": {"Vzz_1e21_V_per_m2": 12.7, "asymmetry": 0.07, "isotope": "17O", "quadrupole_coupling_size_MHz": 7.88, "highest_NQR_line_MHz": 2.36}, "O4": {"Vzz_1e21_V_per_m2": 11.9, "asymmetry": 0.03, "isotope": "17O", "quadrupole_coupling_size_MHz": 7.37, "highest_NQR_line_MHz": 2.21}, "O5": {"Vzz_1e21_V_per_m2": 12.5, "asymmetry": 0.03, "isotope": "17O", "quadrupole_coupling_size_MHz": 7.73, "highest_NQR_line_MHz": 2.32}, "O6": {"Vzz_1e21_V_per_m2": 12.2, "asymmetry": 0.06, "isotope": "17O", "quadrupole_coupling_size_MHz": 7.58, "highest_NQR_line_MHz": 2.27}, "O7": {"Vzz_1e21_V_per_m2": 12.5, "asymmetry": 0.06, "isotope": "17O", "quadrupole_coupling_size_MHz": 7.72, "highest_NQR_line_MHz": 2.31}, "O8": {"Vzz_1e21_V_per_m2": 11.9, "asymmetry": 0.06, "isotope": "17O", "quadrupole_coupling_size_MHz": 7.35, "highest_NQR_line_MHz": 2.2}, "O9": {"Vzz_1e21_V_per_m2": 12.6, "asymmetry": 0.07, "isotope": "17O", "quadrupole_coupling_size_MHz": 7.78, "highest_NQR_line_MHz": 2.33}, "O10": {"Vzz_1e21_V_per_m2": 12.5, "asymmetry": 0.02, "isotope": "17O", "quadrupole_coupling_size_MHz": 7.72, "highest_NQR_line_MHz": 2.31}, "O11": {"Vzz_1e21_V_per_m2": 12.7, "asymmetry": 0.04, "isotope": "17O", "quadrupole_coupling_size_MHz": 7.89, "highest_NQR_line_MHz": 2.37}, "O12": {"Vzz_1e21_V_per_m2": 13.2, "asymmetry": 0.04, "isotope": "17O", "quadrupole_coupling_size_MHz": 8.15, "highest_NQR_line_MHz": 2.45}, "O13": {"Vzz_1e21_V_per_m2": 12.8, "asymmetry": 0.03, "isotope": "17O", "quadrupole_coupling_size_MHz": 7.91, "highest_NQR_line_MHz": 2.37}, "O14": {"Vzz_1e21_V_per_m2": 12.5, "asymmetry": 0.04, "isotope": "17O", "quadrupole_coupling_size_MHz": 7.73, "highest_NQR_line_MHz": 2.32}}}, "structure": {"cell": {"a": 10.838, "b": 10.791, "c": 7.624, "beta": 89.94}, "sites": [["Sr", "2a", 0, 0, 0], ["Sr", "2a", 0.0009, 0, 0.4994], ["Sr", "2a", 0.4988, 0, 1.0011], ["Sr", "4b", 0.2516, 0.2489, 0], ["Ca", "2a", 0.5015, 0, 0.501], ["Ca", "4b", 0.2503, 0.2493, 0.4996], ["Co", "2a", 0.2516, 0, 0.2531], ["Fe", "2a", 0.2523, 0, 0.7473], ["Fe", "2a", 0.7499, 0, 0.2529], ["Fe", "2a", 0.7501, 0, 0.747], ["Fe", "4b", 0.5002, 0.249, 0.253], ["Fe", "4b", 0.5005, 0.2492, 0.7471], ["O", "2a", 0.2326, 0, -0.0063], ["O", "2a", 0.2775, 0, 0.5052], ["O", "2a", 0.7687, 0, 0.499], ["O", "2a", 0.7327, 0, 1.0011], ["O", "4b", 0.1244, 0.3755, 0.2788], ["O", "4b", 0.1252, 0.3753, 0.7214], ["O", "4b", 0.1288, 0.1282, 0.7234], ["O", "4b", 0.1286, 0.1289, 0.2758], ["O", "4b", 0.376, 0.1255, 0.233], ["O", "4b", 0.3756, 0.3749, 0.7651], ["O", "4b", 0.3756, 0.3747, 0.2349], ["O", "4b", 0.3769, 0.1247, 0.7677], ["O", "4b", 0.4742, 0.2472, 0.4999], ["O", "4b", 0.5181, 0.25, 0.0003]], "relaxed_in": "r²SCAN+U (U = 2.3 eV on Co and 2.5 eV on Fe)", "starting_structure": "a calculated one from the Materials Project"}, "ground_state": {"method": "r²SCAN+U", "program": "dft", "energy_above_hull_meV_per_atom": 30, "magnetic_order": "ferromagnetic", "kind_of_order_is_decided_in_this_method": false}, "notes_on_the_results": {"notes": ["In 10²¹ V/m², Vzz comes out as +0.19 (asymmetry 0.80) at Fe4. That isn't given as a value, since it changes much with the k-points.", "By Löwdin's projections, Co's d orbitals hold 6.88 electrons, and dxy + dx²−y² − (dxz + dyz)/2 − dz² is +0.64, with z along the axis of Vzz. These counts move charge from anions to cations, so they compare only between sites with like neighbours, and to about 0.03 electron. A positive imbalance makes Vzz more positive, but uneven p orbitals, which aren't counted, often outweigh it.", "At Sr1, Sr2, Sr3, Sr4, Ca1, Ca2, Fe1, Fe2, Fe3, Fe5, O1, O2, O3, O4, O5, O6, O7, O8, O9, O10, O11, O12, O13 and O14, a coarser mesh of k-points may change the gradient by up to a quarter, or by 0.04 × 10²¹ V/m² where it is small.", "Where the asymmetry is near 1, Vzz's sign and axis say little.", "The remaining notes are on the crystal's structure and ground state.", "The electrons with a U may settle in several states, and this is the lowest that a search found in this cell.", "The crystal comes out as a metal with its U, which suits insulators: a U favours moments, and an order of charges or orbitals that would open a gap can be missed."]}, "run_times": {"this_property": ["r²SCAN+U single point with electric field gradients, 2 runs (40 atoms, spin-polarised): 6.0 min (128 k-points) and 9.1 min (240 k-points) on 16 vCPUs (Intel Xeon).", "r²SCAN+U single point (40 atoms, 256 k-points, spin-polarised): 9.1 min on 16 vCPUs (Intel Xeon).", "Together these used 6.4 vCPU-hours."]}}